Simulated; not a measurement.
{"formula": "LaHfCuAs3", "space_group": "P2_1/m", "property": "plasma frequency and Fermi velocity", "method": {"name": "r²SCAN", "program": "The DFT code and BoltzTraP2 26.3.1", "known_error": "In our tests on 28 metals, its plasma frequencies missed the measured ones by 13% in the median and were mostly too high, most of all in the magnets Fe and FeSn, at 1.7 and 2.6 times the measured."}, "notes": ["BoltzTraP2 interpolated the bands from 1586 irreducible k-points. The sums over the Fermi surface are at 300 K, without spin–orbit coupling. The plasma frequency is Drude's, unscreened. All electrons are taken to have one mean free path λ, which isn't calculated. Correlations that make electrons heavier are left out."], "structure": {"cell": {"a": 8.1, "b": 3.934, "c": 8.8, "beta": 105.51}, "sites": [["La", "2e", 0.1934, 0.25, 0.2401], ["Hf", "2e", 0.6732, 0.25, 0.1535], ["Cu", "2e", 0.0859, 0.25, 0.5888], ["As", "2e", 0.1058, 0.25, 0.8697], ["As", "2e", 0.5528, 0.25, 0.8322], ["As", "2e", 0.7698, 0.25, 0.4741]], "relaxed_in": "r²SCAN", "starting_structure": "a calculated one from the Alexandria database"}, "values": {"plasma_frequency_eV": 2.42, "rms_fermi_velocity_1e5_m_per_s": 3.69, "resistivity_times_mean_free_path_1e-16_ohm_m2": 33.2, "lowest_plasma_frequency_eV": 1.76, "highest_plasma_frequency_eV": 3.03, "resistivity_times_mean_free_path_along_best_axis_1e-16_ohm_m2": 20.7, "resistivity_times_mean_free_path_along_worst_axis_1e-16_ohm_m2": 60.6}, "ground_state": {"method": "r²SCAN", "program": "dft", "energy_above_hull_meV_per_atom": 23, "magnetic_order": "none"}, "notes_on_the_results": {"notes": ["The plasma frequency is 3.03 eV along b, 2.28 at 3° from [101] and 1.76 at 8° from [10−1], with a root mean square of 2.42. On their own k-mesh, these sums have 0.37 states per eV and atom at the Fermi level.", "The resistivity times λ is 20.7 × 10⁻¹⁶ Ω m² along b, 38.9 at 4° from [101] and 60.6 at 9° from [10−1], with a harmonic mean of 33.2."]}, "run_times": {"this_property": ["r²SCAN single point with band energies, 8 runs (12 atoms, 168 k-points): from 11 s (bands at 88 k-points) to 47 s (bands at 320 k-points) on 16 vCPUs, summing to 3.6 min.", "BoltzTraP2, band interpolation and Boltzmann transport, 4 runs (12 atoms, 6 bands): from 3 s (88 irreducible k-points) to 10 s (1,586 irreducible k-points) on 4 vCPUs, summing to 21 s.", "Together these used 58 vCPU-minutes."]}}